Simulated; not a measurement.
{"formula": "CaMn6Ge6", "space_group": "Immm", "property": "magnetic ground state among collinear orders", "method": {"name": "r²SCAN", "program": "dft", "known_error": "On metals of V to Ni other than oxides and halides in our tests, it told rightly whether a magnet has a net moment or is an antiferromagnet in 82 of 96, made strong magnets' net moments 14% too large on average, and gave moments to 13 of 22 that have no magnetic order. Its competing phases and elements may have used any of our builds. Put on one zero, their energies agreed within 0.13 meV per atom in nine of ten, but about one magnetic run in fifty ended in another state."}, "notes": ["The moments are spins alone, and a site's is that within a sphere whose radius is about 0.4 of its atom's shortest bond.", "A label such as Mn1 counts that element's sites, in the structure's order.", "Plain r²SCAN's moments in the antiferromagnetic metals that we tested were about right where the measured ones are large, but 1 to 2 μB too high where those are about 2 μB or less. Plain r²SCAN also gives moments, small or large, to many metals that have no magnetic order.", "r²SCAN's large moments on Mn made several metals' volumes over 5% too large in our tests."], "caution": "Some of these results are doubtful; see the notes after them.", "structure": {"cell": {"a": 5.444, "b": 8.109, "c": 9.323}, "sites": [["Ca", "2a", 0, 0, 0], ["Mn", "4h", 0, 0.2407, 0.5], ["Mn", "8k", 0.25, 0.25, 0.25], ["Ge", "4g", 0, 0.3473, 0], ["Ge", "4i", 0, 0, 0.3271], ["Ge", "4j", 0.5, 0, 0.1619]], "relaxed_in": "r²SCAN", "starting_structure": "a calculated one from the Alexandria database"}, "values": {"magnetic_order": "antiferromagnetic", "kind_of_order_is_decided_in_this_method": true, "net_moment_μB_per_formula_unit": 0.0, "site_moments_μB": {"Mn1": [3.34, -3.34], "Mn2": [3.23, -3.23], "Ge1": [0.03, -0.03], "Ge2": [0.16, -0.16, 0.06, -0.06], "Ge3": [0.14, -0.14, 0.08, -0.08]}, "list_of_orders": [{"order": "the ground state's order (spins opposed in half of the Mn1–Mn2 pairs at 2.70 Å, none of the Mn2–Mn2 pairs at 2.72 Å and none of the Mn1–Mn1 pairs at 3.90 Å)", "energy_meV_per_magnetic_atom": -45}, {"order": "parallel spins", "energy_meV_per_magnetic_atom": 0}, {"order": "spins opposed in half of the Mn1–Mn2 pairs at 2.70 Å, all of the Mn2–Mn2 pairs at 2.72 Å and none of the Mn1–Mn1 pairs at 3.90 Å", "energy_meV_per_magnetic_atom": 14.2}, {"order": "spins opposed in all of the Mn1–Mn2 pairs at 2.70 Å, none of the Mn2–Mn2 pairs at 2.72 Å and none of the Mn1–Mn1 pairs at 3.90 Å", "energy_meV_per_magnetic_atom": 15.9}]}, "ground_state": {"method": "r²SCAN", "program": "dft", "energy_above_hull_meV_per_atom": 72}, "notes_on_the_results": {"notes": ["By their coarse meshes of k-points, the list's energies can be several meV off.", "Spins are opposed in half of the Mn1–Mn2 pairs at 2.70 Å and in none of the Mn2–Mn2 pairs at 2.72 Å. The spins form (001) layers 2.3 Å apart, two up and two down.", "This is the lowest state found from 25 collinear starts. The list's distances and energies, per Mn, are from rougher runs with fewer k-points, on one structure close to the final one. With the two compared states relaxed and with the full k-points, this state lies 41 meV per Mn below parallel spins. The list leaves out further states, from +16.7 up.", "In its magnetic order, a distortion shifts atoms by up to 0.04 Å, which is averaged out in the structure that is given."]}}